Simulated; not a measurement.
{"material": "amorphous SiO₂/largely crystalline HfO₂ with an oxide layer of 75% La and 25% Hg", "family": "dipole layers between amorphous silica and largely crystalline hafnia", "design": {"dopant": "La", "codopant": "Hg", "share": 25}, "added_cations_1e14_per_cm2": {"Hg": 1.81, "La": 5.44}, "method": "Learned potentials made this structure. NEP89 quenched the two films, and PET-MAD relaxed them, and then, with every mass set to 25 u, melted the middle of the stack at 5000 K, held it at 3200 K for 4.5 ps, cooled it to 1400 K in 9 ps and then to 100 K, and relaxed it. r²SCAN at 500 eV (PAW, Γ point, dipole correction) then relaxed it for up to 12 steps, towards 0.12 eV/Å. Atoms tagged 0 stayed where the potentials put them, and those tagged 2 moved as one body. The undoped stacks' and crystalline oxides' values were calculated beforehand in the DFT code, with the same PAW files. A threshold shift is the vacuum step of a blank, which is the same stack with a layer of HfO₂, less this stack's.", "check_against_measurements": "This method missed its check: for six elements, differences between mean shifts were 0.32 V off, where 0.25 was allowed and predicting no change gives 0.44. That supports a large change's direction, and not its size. The other quantities are unchecked. No measured shift was compared for Hg.", "limits": "There is no silicon channel, gate metal or fixed charge, and the layer was put at the interface by hand. The potentials have no explicit long-range electrostatics. PET-MAD's energies favour large dipoles more than r²SCAN's do, so it probably exaggerates differences between layers. The slab's free faces can set its gap. The melt's height is fixed by an assumed volume for each oxide, which the added thickness mostly repeats.", "note": "This is one small glass. Its step scatters from glass to glass by 0.6 to 1.2 V, depending on the layer, so only the mean of many is a prediction. A state's shares are as the DFT code divides it among the atoms, and another division would give other shares.", "zero_of_the_shifts": "The blank only adds HfO₂ to HfO₂, which should shift nothing, yet its vacuum step lies 0.26 ± 0.05 V from that of the stack with no layer, for an unknown cause. So the zero of these shifts is unsure by about that much, and those from the blank were mostly more negative than the measured ones.", "threshold_shift_of_all_cells_V": {"mean": -0.756, "standard_error": 0.068, "cells": 102, "mean_from_the_stack_with_no_layer": -0.483}, "r2SCAN": {"vacuum_step_hafnia_less_silica_eV": -0.662, "slab_gap_eV": 2.383, "highest_filled_state_shares": {"O": 0.95, "Si": 0.0, "Hf": 0.05, "La": 0.0, "Hg": 0.0}, "lowest_empty_state_shares": {"O": 0.49, "Si": 0.03, "Hf": 0.04, "La": 0.04, "Hg": 0.4}, "threshold_shift_V": -0.677, "largest_force_left_eV_per_angstrom": 0.589, "dopants": {"Hg": {"effective_coordination_number": 2.33, "oxygen_bond_angstrom": 2.015, "share_of_its_oxygens_on_Si": 0.8, "share_of_its_oxygens_on_Hf": 0.2}, "La": {"effective_coordination_number": 5.46, "oxygen_bond_angstrom": 2.44, "share_of_its_oxygens_on_Si": 0.7, "share_of_its_oxygens_on_Hf": 0.41}}, "Si_O_Si_bridges": 37, "oxygens_on_one_Si": 22, "O_O_bonds": 0}, "structure_from_the_learned_potentials": {"cell_angstrom": [10.5, 10.5, 30.0], "elements": "O Si O O O O Si O O O Si O O O Si O O Si O Si O Si O O O Si O Si Si O Si Si O O O O Si O O O O O Si O O O O O Si Si Si Si O O O O O O O O Si O O Si Si Si O O Si O Si O Hf O O O Hf Hf Hf O O O Hf Hf O O O Hf Hf O O Hf O O O O Hf O O Hf Hf Hf O O O O O O Hf O Hf O O O O O Hf O Hf Hf O Hf O Hf O O O O O O Hf O Hf O O O O O Hf Hf O O O O O La La O O O La O O O La O La O O Hg O La Hg", "tags": "1010111101100101101110101000101111011100001000010010101001000001011011002222222111221221121211111221122211222111212121212121212122112212121112111111111111111111111", "positions_angstrom": [[6.669, 5.757, 17.24], [9.276, 6.598, 9.082], [1.177, 10.118, 10.434], [2.996, 5.014, 5.365], [7.33, 3.286, 10.903], [10.335, 8.038, 11.622], [2.576, 3.718, 17.716], [4.03, 10.045, 14.031], [1.563, 6.036, 7.096], [8.673, 6.285, 10.521], [2.783, 0.106, 13.177], [9.256, 2.443, 7.65], [2.486, 1.594, 9.09], [9.951, 10.432, 12.534], [8.118, 1.306, 7.539], [1.78, 9.337, 12.836], [1.581, 2.709, 11.428], [5.619, 5.34, 8.636], [7.694, 10.444, 14.129], [2.66, 0.29, 10.126], [9.054, 2.145, 13.578], [3.418, 9.474, 7.619], [0.918, 9.393, 17.632], [8.483, 7.932, 8.564], [4.664, 7.122, 16.163], [4.455, 5.193, 6.068], [5.246, 6.572, 5.706], [1.819, 4.564, 6.433], [6.262, 7.197, 16.506], [4.248, 5.209, 7.726], [8.589, 0.688, 12.993], [0.306, 3.151, 10.467], [9.645, 8.657, 16.028], [1.586, 4.468, 13.662], [0.328, 7.123, 9.029], [0.241, 4.591, 11.317], [0.533, 9.482, 11.817], [2.011, 1.141, 14.194], [0.644, 3.569, 8.937], [4.739, 2.2, 7.782], [10.146, 8.079, 6.655], [4.772, 8.794, 7.044], [8.899, 7.275, 11.796], [6.522, 4.073, 8.117], [7.016, 1.912, 6.505], [3.622, 9.763, 9.222], [6.17, 6.789, 8.164], [7.662, 0.805, 11.625], [5.922, 2.996, 7.026], [5.887, 7.631, 6.791], [7.908, 1.895, 10.417], [8.675, 8.676, 7.138], [6.658, 3.919, 18.996], [8.685, 10.321, 7.187], [9.573, 2.117, 10.417], [0.257, 4.085, 6.33], [2.465, 3.141, 6.954], [3.292, 9.249, 18.828], [2.119, 8.528, 7.472], [7.323, 1.287, 8.953], [10.026, 3.853, 7.783], [3.101, 0.407, 6.886], [5.366, 3.873, 5.766], [1.708, 4.264, 12.073], [0.922, 7.451, 7.535], [4.611, 5.536, 11.748], [8.994, 6.145, 12.987], [9.201, 5.213, 8.183], [0.592, 8.158, 16.615], [5.272, 5.449, 10.219], [3.167, 1.871, 7.634], [7.318, 8.254, 6.301], [9.786, 2.377, 23.105], [8.432, 9.381, 24.566], [3.181, 5.877, 24.575], [8.431, 5.876, 24.567], [9.799, 5.876, 23.098], [7.13, 4.124, 24.204], [9.799, 9.378, 23.097], [6.866, 2.427, 16.597], [1.336, 4.092, 18.794], [9.431, 9.468, 21.058], [1.884, 7.626, 24.205], [7.136, 7.627, 24.197], [4.351, 5.925, 20.924], [8.373, 0.641, 22.615], [5.982, 2.379, 24.633], [5.366, 5.568, 19.229], [0.047, 2.385, 18.797], [3.123, 4.119, 22.624], [1.95, 2.242, 17.26], [1.877, 0.629, 24.212], [7.056, 5.986, 20.341], [9.573, 5.781, 20.924], [5.451, 4.624, 12.789], [8.775, 4.448, 15.292], [5.386, 9.452, 18.683], [0.729, 2.377, 24.635], [5.652, 4.125, 22.82], [0.336, 9.589, 19.541], [0.206, 5.929, 19.059], [4.547, 5.877, 23.103], [0.403, 4.124, 22.822], [5.991, 5.882, 24.625], [6.808, 8.39, 17.517], [9.592, 2.536, 20.713], [3.135, 7.629, 22.621], [5.651, 0.631, 22.821], [4.535, 2.378, 23.112], [4.279, 2.124, 20.967], [5.429, 2.305, 19.371], [4.104, 0.968, 18.711], [5.992, 9.376, 24.627], [1.792, 6.7, 19.785], [5.662, 7.629, 22.809], [1.287, 0.998, 19.646], [7.13, 0.63, 24.204], [2.511, 4.612, 16.381], [4.546, 9.379, 23.105], [3.088, 0.421, 20.425], [3.173, 2.38, 24.593], [8.231, 7.633, 20.548], [8.374, 4.118, 22.616], [8.132, 4.079, 20.511], [0.74, 5.881, 24.629], [7.02, 9.181, 20.238], [3.18, 9.38, 24.577], [7.012, 2.311, 20.829], [0.403, 0.631, 22.822], [3.122, 0.641, 22.626], [7.97, 3.96, 16.992], [4.485, 9.473, 20.994], [1.878, 4.124, 24.211], [8.423, 2.379, 24.584], [4.882, 7.44, 18.994], [0.414, 7.628, 22.812], [9.227, 4.304, 18.738], [8.386, 7.629, 22.611], [8.001, 0.534, 20.464], [3.298, 7.753, 20.42], [9.621, 2.429, 17.008], [0.739, 9.374, 24.628], [4.054, 3.895, 18.499], [1.787, 9.268, 20.868], [9.342, 0.516, 18.938], [7.687, 4.13, 12.985], [7.616, 0.241, 16.511], [3.047, 4.996, 11.555], [6.643, 0.703, 18.888], [5.247, 10.167, 16.749], [5.911, 8.744, 13.333], [4.498, 6.981, 12.497], [9.677, 7.776, 19.183], [6.895, 7.452, 15.029], [3.05, 10.443, 16.487], [3.299, 0.538, 11.623], [0.468, 2.871, 15.024], [1.857, 8.178, 15.6], [0.446, 6.628, 17.183], [9.189, 7.195, 14.715], [7.688, 8.259, 12.043], [3.037, 6.306, 14.874], [4.684, 2.8, 14.838]]}, "structure_after_r2SCAN": {"cell_angstrom": [10.5, 10.5, 30.0], "elements": "O Si O O O O Si O O O Si O O O Si O O Si O Si O Si O O O Si O Si Si O Si Si O O O O Si O O O O O Si O O O O O Si Si Si Si O O O O O O O O Si O O Si Si Si O O Si O Si O Hf O O O Hf Hf Hf O O O Hf Hf O O O Hf Hf O O Hf O O O O Hf O O Hf Hf Hf O O O O O O Hf O Hf O O O O O Hf O Hf Hf O Hf O Hf O O O O O O Hf O Hf O O O O O Hf Hf O O O O O La La O O O La O O O La O La O O Hg O La Hg", "tags": "1010111101100101101110101000101111011100001000010010101001000001011011002222222111221221121211111221122211222111212121212121212122112212121112111111111111111111111", "positions_angstrom": [[6.711, 5.633, 16.868], [9.276, 6.598, 9.082], [1.156, 10.243, 10.334], [2.996, 5.014, 5.365], [7.528, 3.382, 10.742], [10.288, 8.216, 11.359], [2.746, 3.63, 17.444], [4.062, 10.012, 13.873], [1.563, 6.036, 7.096], [8.665, 6.293, 10.528], [2.815, 0.103, 13.046], [9.256, 2.443, 7.65], [2.486, 1.594, 9.09], [9.947, 10.502, 12.49], [8.118, 1.306, 7.539], [1.772, 9.381, 12.682], [1.577, 2.623, 11.387], [5.619, 5.34, 8.636], [7.702, 10.441, 14.004], [2.676, 0.306, 10.08], [9.052, 2.216, 13.427], [3.418, 9.474, 7.619], [1.194, 9.411, 17.42], [8.483, 7.932, 8.564], [4.801, 7.203, 15.762], [4.455, 5.193, 6.068], [5.246, 6.572, 5.706], [1.819, 4.564, 6.433], [6.38, 7.105, 16.185], [4.248, 5.209, 7.726], [8.562, 0.742, 12.895], [0.308, 3.003, 10.405], [9.789, 8.887, 15.925], [1.552, 4.469, 13.558], [0.328, 7.123, 9.029], [0.125, 4.424, 11.318], [0.514, 9.606, 11.691], [2.109, 1.18, 14.038], [0.644, 3.569, 8.937], [4.739, 2.2, 7.782], [10.146, 8.079, 6.655], [4.772, 8.794, 7.044], [8.909, 7.443, 11.678], [6.522, 4.073, 8.117], [7.016, 1.912, 6.505], [3.622, 9.763, 9.222], [6.17, 6.789, 8.164], [7.601, 0.876, 11.572], [5.922, 2.996, 7.026], [5.887, 7.631, 6.791], [7.938, 1.903, 10.352], [8.675, 8.676, 7.138], [6.874, 3.8, 18.614], [8.685, 10.321, 7.187], [9.615, 1.943, 10.347], [0.257, 4.085, 6.33], [2.465, 3.141, 6.954], [3.544, 9.142, 18.462], [2.119, 8.528, 7.472], [7.323, 1.287, 8.953], [10.026, 3.853, 7.783], [3.101, 0.407, 6.886], [5.366, 3.873, 5.766], [1.667, 4.175, 11.999], [0.922, 7.451, 7.535], [4.567, 5.342, 11.71], [9.243, 6.399, 12.891], [9.201, 5.213, 8.183], [0.753, 8.274, 16.364], [5.304, 5.366, 10.246], [3.167, 1.871, 7.634], [7.318, 8.254, 6.301], [10.031, 2.286, 22.758], [8.676, 9.29, 24.219], [3.425, 5.786, 24.228], [8.675, 5.785, 24.22], [10.044, 5.785, 22.751], [7.374, 4.033, 23.858], [10.043, 9.287, 22.75], [6.666, 2.603, 15.996], [1.49, 4.058, 18.447], [9.614, 9.367, 20.728], [2.129, 7.535, 23.858], [7.38, 7.536, 23.85], [4.549, 5.836, 20.583], [8.617, 0.55, 22.268], [6.226, 2.288, 24.286], [5.568, 5.461, 18.906], [0.199, 2.275, 18.497], [3.367, 4.028, 22.277], [2.035, 2.178, 16.985], [2.121, 0.538, 23.866], [7.27, 5.891, 19.969], [9.803, 5.717, 20.542], [5.445, 4.311, 12.693], [8.96, 4.508, 15.081], [5.601, 9.338, 18.372], [0.973, 2.286, 24.288], [5.896, 4.034, 22.474], [0.551, 9.526, 19.296], [0.396, 5.901, 18.696], [4.791, 5.786, 22.756], [0.648, 4.033, 22.475], [6.236, 5.791, 24.278], [7.028, 8.247, 17.178], [9.832, 2.509, 20.346], [3.38, 7.538, 22.274], [5.895, 0.54, 22.474], [4.779, 2.287, 22.765], [4.498, 2.042, 20.643], [5.619, 2.225, 19.058], [4.29, 0.905, 18.384], [6.237, 9.284, 24.28], [2.013, 6.666, 19.344], [5.906, 7.538, 22.462], [1.488, 0.944, 19.377], [7.374, 0.539, 23.857], [2.783, 4.475, 16.082], [4.791, 9.288, 22.758], [3.304, 0.36, 20.132], [3.417, 2.289, 24.246], [8.442, 7.54, 20.218], [8.618, 4.027, 22.269], [8.345, 4.011, 20.175], [0.984, 5.79, 24.282], [7.237, 9.091, 19.868], [3.425, 9.289, 24.23], [7.243, 2.238, 20.482], [0.647, 0.54, 22.475], [3.366, 0.55, 22.279], [8.097, 3.953, 16.703], [4.718, 9.392, 20.616], [2.122, 4.033, 23.864], [8.668, 2.288, 24.237], [5.08, 7.311, 18.621], [0.658, 7.537, 22.465], [9.4, 4.3, 18.345], [8.631, 7.538, 22.264], [8.185, 0.438, 20.154], [3.517, 7.658, 20.087], [9.535, 2.284, 16.742], [0.983, 9.283, 24.281], [4.221, 3.76, 18.202], [2.039, 9.187, 20.544], [9.551, 0.43, 18.646], [8.235, 4.33, 12.625], [7.853, 0.074, 16.324], [3.026, 4.837, 11.434], [6.863, 0.652, 18.529], [5.513, 10.096, 16.448], [5.892, 8.645, 13.278], [4.466, 6.714, 12.546], [9.879, 7.73, 18.831], [7.061, 7.251, 14.714], [3.26, 10.415, 16.288], [3.354, 0.562, 11.541], [0.598, 2.75, 14.883], [1.941, 8.358, 15.272], [0.667, 6.692, 16.784], [9.322, 7.457, 14.592], [7.633, 8.331, 11.883], [2.946, 6.348, 14.764], [5.768, 3.362, 14.413]]}, "run_times": ["melt and quench of 2 cells with the learned potential PET-MAD, 64 runs (163 atoms): 2,840 to 6,545 s each on 4 vCPUs (AMD EPYC, Intel Xeon).", "r²SCAN relaxation, 112 runs (163 atoms): 130 to 1,193 s each on 16 vCPUs (AMD EPYC, Intel Xeon).", "HSE06 single point, 4 runs (163 atoms): 837 to 1,008 s each on 16 vCPUs (Intel Xeon)."]}